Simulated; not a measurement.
{"step": "C2H6* → C2H5* + H*", "face": "C54-TiSi₂(111)", "about": "Part of a network of reactions for the thermal atomic layer deposition of TiSi2 on itself. The slab was cut from the crystal at rev-vdW-DF2's lattice (a = 4.805, b = 8.267, c = 8.541 Å), and is 6.9 Å thick, with its lowest 42% of atoms held and Si outermost. In rev-vdW-DF2 it had the lowest surface energy of 26 endings of 9 low-index faces that aren't polar, each in its smallest cell, at chemical potentials midway between those of the film's equilibria with its two neighbouring solids. In rev-vdW-DF2's tests of this slab with Cl, CO and an adatom, a finer k-mesh than the energies' moved an energy of adsorption by up to 0.01 eV (1.1%), a wider cell (where the site was the same) by 0.006 eV (0.5%), and more held layers by 0.04 eV (3.5%), where the percentages are of those energies' mean size. The film is taken to be this form of the crystal, though it may grow in another, or be amorphous.", "method": "Plane-wave PAW DFT in our DFT code. rev-vdW-DF2 made the structures and vibrations, from starts that learned potentials proposed, and r²SCAN+rVV10, optB88-vdW and RPBE are single points on those structures. optB88-vdW is close kin to rev-vdW-DF2, so their agreement shows little, and RPBE has no dispersion, so it binds large fragments too weakly. A star marks what is adsorbed. Each fragment is alone in its cell on a clean face, where a film that grows is crowded and rough. Energies are electronic, with no zero-point energy unless they say so. The slab is Ti24Si48, with its lowest 30 atoms held, in a cell of 1.36 nm² by 25 Å, with a dipole correction. Its k-mesh is 2×2 shifted for structures and 3×3 for energies, which are extrapolated from a Gaussian smearing of 0.2 eV. Each energy had a search for lower electronic states. rev-vdW-DF2's also tested for a magnet, and the other methods have spin only where it found one. Wavenumbers are with the slab held still, so by the reduced mass the stretch of a bond to one of its atoms is too low, by up to about half where that atom is much the lighter. Reactants and products are each at their lowest found, and apart, from runs that aren't among those timed here. Free molecules and solids were relaxed in rev-vdW-DF2 too, in cells and meshes of their own, and each method has one cutoff for them and the slab. Atoms count as bonded within 1.22 times the sum of their covalent radii plus 0.1 Å, and hollows of different stacking aren't told apart.", "search": "The learned potential PET-MAD began 18 scans and 40 guesses with the bonds half made, and refined the lowest, which it also tried at 24 other places. Another learned potential climbed from 32 copies of the lowest tops. DFT tried 2 of the lowest paths, and a lower one may exist. Moves between sites and conformers are taken to be faster than the step. One calculator jumped between all these structures, which is the likely cause of any warning on its trajectory's energy.", "known_errors": ["Against 15 barriers of small molecules on Ru, Rh, Ir and NiAl, derived from measurements (three are those of functionals that match molecular beams, one of them RPBE), the mean absolute error was 0.41 eV (46% of the mean size) in rev-vdW-DF2, 0.50 (55%) in r²SCAN+rVV10, 0.35 (39%) in optB88-vdW and 0.16 (18%) in RPBE. On average rev-vdW-DF2 put the 7 from the gas 0.56 eV (77%) too low, the 5 splittings on the surface 0.29 eV (31%) too low and the 3 recombinations 0.28 eV (22%) too high. In rev-vdW-DF2, 29 differences between them of over 0.2 eV (0.87 on average) were 58% off, and 86% had the right sign. So rev-vdW-DF2 missed our pass mark (0.2 eV and 25%, with differences under 50% off and 85% right in sign). RPBE met it. Trends between faces are barely tested. No measured case had a halogen, a precursor or a large ligand, or was on Mo or a silicide.", "A random 162 steps were searched again on PET-MAD alone, about three times as hard and from another seed. In rev-vdW-DF2 its top was over 0.1 eV lower (about 14% of a typical barrier) in 24, and that much higher in 11. Only 10 of the lower ones were converged saddles that lead to the products, and those were at most 0.5 eV lower.", "As a test of the program alone, VASP made r²SCAN+rVV10 single points on the same structures for 1099 steps of smaller fragments without spin. Its barriers differed from our DFT code's by a mean 0.004 eV (0.6% of their mean size), and by at most 0.03."], "outcome": "The top is a saddle that was converged on DFT's forces, with a negative curvature along its mode. DFT relaxations from its two sides gave the structures before and after it. Those could stop at 0.05 eV/Å, so either may be a shelf and no true minimum.", "top_above_the_reactants_eV": {"rev-vdW-DF2": 1.39, "r²SCAN+rVV10": 1.44, "optB88-vdW": 1.47, "RPBE": 1.74, "range": "0.35 eV, 23% of their mean size (0.08 eV without RPBE)"}, "top_above_the_free_molecule_eV": {"rev-vdW-DF2": 1.17, "r²SCAN+rVV10": 1.22, "optB88-vdW": 1.19, "RPBE": 1.85, "range": "0.68 eV, 50% of their mean size (0.05 eV without RPBE)", "signs": "agree"}, "reaction_energy_eV": {"rev-vdW-DF2": 0.11, "r²SCAN+rVV10": 0.05, "optB88-vdW": 0.18, "RPBE": 0.47, "range": "0.42 eV, 207% of their mean size (0.13 eV without RPBE)", "signs": "agree"}, "rates": {"about": "By transition-state theory, at kT/h over the highest in free energy of the top and the two sides, with no tunnelling, diffusion or count of equivalent paths. Where two fragments meet, a constant is per site, and is to be multiplied by both coverages. The adsorbate's atoms vibrate harmonically on a rigid slab, with imaginary modes and those under 50 cm⁻¹ raised to that, which understates the entropy of what is loosely bound.", "°C": [200, 300, 400], "forward": {"rev-vdW-DF2_zero_point_change_to_the_top_eV": -0.14, "rev-vdW-DF2_prefactor_over_the_top_at_300_°C_per_s": "7.2e+10", "log10_rate_constant_per_s": {"rev-vdW-DF2": [-2.4, -0.1, 1.5], "r²SCAN+rVV10": [-3.0, -0.6, 1.1], "optB88-vdW": [-3.2, -0.8, 0.9], "RPBE": [-6.1, -3.2, -1.1], "range": [3.7, 3.1, 2.6], "range_without_RPBE": [0.8, 0.7, 0.6]}}, "backward": {"rev-vdW-DF2_zero_point_change_to_the_top_eV": -0.03, "rev-vdW-DF2_prefactor_over_the_top_at_300_°C_per_s": "1.4e+13", "log10_rate_constant_per_s": {"rev-vdW-DF2": [-0.3, 2.1, 3.8], "r²SCAN+rVV10": [-1.4, 1.1, 3.0], "optB88-vdW": [-0.3, 2.1, 3.8], "RPBE": [-0.1, 2.2, 3.9], "range": [1.3, 1.1, 0.9], "range_without_RPBE": [1.1, 1.0, 0.8]}}, "from_the_gas": {"about": "Of an ideal gas that is trapped at every collision, and then either leaves or takes this step, on 15 sites a nm².", "collisions_per_site_and_s_at_10_Pa": [15000.0, 13000.0, 12000.0], "log10_chance_per_collision": {"rev-vdW-DF2": [-14.4, -12.3, -10.7], "r²SCAN+rVV10": [-14.9, -12.7, -11.1], "optB88-vdW": [-14.6, -12.4, -10.9], "RPBE": [-21.5, -18.2, -15.8], "range": [7.1, 5.9, 5.1], "range_without_RPBE": [0.5, 0.4, 0.4]}}}, "in_rev-vdW-DF2": {"apart": {"C2H6*": "no bond to the slab", "C2H5*": "C to 1 Si", "H*": "H to 1 Si and 1 Ti"}, "along_the_path": {"before": {"eV_against_the_top_on_the_structures_mesh": -1.4, "parting_C1–H4_Å": 1.1, "bonded": "no bond to the slab"}, "top": {"eV_against_the_top_on_the_structures_mesh": 0.0, "parting_C1–H4_Å": 1.84, "bonded": "C to 1 Ti; H to 1 Si and 1 Ti"}, "after": {"eV_against_the_top_on_the_structures_mesh": -1.17, "parting_C1–H4_Å": 3.12, "bonded": "C to 1 Si; H to 1 Si and 1 Ti"}}, "at_the_top": {"bonds_to_the_slab_Å": {"C1–Ti(s)": [2.61], "H4–Si(s)": [1.66], "H4–Ti(s)": [1.84]}, "own_bonds_Å": {"C1–H2": 1.1, "C1–H3": 1.1, "C1–C5": 1.52, "C5–H6": 1.1, "C5–H7": 1.1, "C5–H8": 1.1}, "bader_charge_e": -0.69, "bader_charges_e": {"C1": -0.24, "H2": 0.0, "H3": 0.01, "H4": -0.47, "C5": 0.03, "H6": -0.02, "H7": 0.01, "H8": -0.0}, "work_function_eV": {"clean": 4.68, "with_it": 4.47}, "d_band_centre_of_the_bonded_atoms_when_clean_eV": 1.13, "largest_move_of_a_slab_atom_Å": 0.15, "wavenumbers_cm-1": "296i 57 84 158 179 284 459 535 820 911 975 1055 1101 1193 1365 1403 1425 1430 1456 2905 2951 2963 2971 3012", "structure_Å": "C1 0.00 0.00 1.74; H2 0.78 0.72 2.00; H3 -0.97 0.49 1.88; H4 1.23 -0.49 0.45; C5 0.15 -1.28 2.53; H6 -0.67 -2.00 2.37; H7 0.18 -1.06 3.61; H8 1.09 -1.82 2.28; Ti(s) 0.18 0.26 -0.85; Si(s) 2.12 -1.28 -0.71"}}, "notes": ["In RPBE the reactant lies above the free molecule at this structure, so that method's rates here mean little.", "No barrier was sought between the gas and its adsorbed state."], "run_times": ["a search for a fragment's poses with the learned potential PET-MAD (80 atoms): 214 s on 16 vCPUs (AMD EPYC).", "a search for a step's saddles with the learned potential PET-MAD (80 atoms): 1,362 s on 16 vCPUs (AMD EPYC).", "rev-vdW-DF2 search for a saddle and its ends in our DFT code, with the learned potential PET-MAD choosing the steps (80 atoms): 732 s on 16 vCPUs (AMD EPYC).", "rev-vdW-DF2 relaxation of a slab in our DFT code (72 atoms): 25 s on 16 vCPUs (AMD EPYC).", "rev-vdW-DF2 single point on a slab in our DFT code, with a search for lower electronic states, 3 runs (72 to 80 atoms): 14 to 344 s each on 16 vCPUs (AMD EPYC).", "r²SCAN+rVV10 single point on a slab in our DFT code, with a search for lower electronic states, 2 runs (72 to 80 atoms): 85 to 146 s each on 16 vCPUs (AMD EPYC).", "optB88-vdW single point on a slab in our DFT code, with a search for lower electronic states, 2 runs (72 to 80 atoms): 27 to 50 s each on 16 vCPUs (AMD EPYC).", "RPBE single point on a slab in our DFT code, with a search for lower electronic states, 2 runs (72 to 80 atoms): 19 to 49 s each on 16 vCPUs (AMD EPYC).", "searches for saddles and their ends with a learned potential, and not DFT (80 atoms): 39 s on one shared H100.", "rev-vdW-DF2 force constants of an adsorbate by finite differences in our DFT code, 2 runs (80 atoms): 402 to 478 s each on 16 vCPUs (AMD EPYC)."]}